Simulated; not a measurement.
{"title": "2 Sb (top layer) → Sb₂(g) + a dimer vacancy, at the two atoms of one dimer (bare Sb and bare Sb) on Si(001)-2×1", "sort": "desorption of a group V dimer", "process": "epitaxy on Si from the vapour, or its doping, pretreatment or contamination", "equation": "2 Sb (top layer) → Sb₂(g) + a dimer vacancy", "surface": "Si(001)-2×1: rows of dimers, eight to a cell. It is clean. The site is the two atoms of one dimer (Sb and Sb), which are bare.", "series": [{"series": "desorption of a group V dimer, as the top layers change (reaction: 2 Sb (top layer) → Sb₂(g) + a dimer vacancy; crystal: Si; face: (001)-2×1; cover of the other sites: none; at the two atoms of one dimer (bare Sb and bare Sb))", "what_changes": "the top layers", "here": "the crystal's own"}, {"series": "desorption of a group V dimer, as the reaction changes (crystal: Si; face: (001)-2×1; cover of the other sites: none; site: the two atoms of one dimer)", "what_changes": "the reaction", "here": "2 Sb (top layer) → Sb₂(g) + a dimer vacancy, at the two atoms of one dimer (bare Sb and bare Sb)"}, {"series": "desorption of a group V dimer, as the crystal changes (reaction: 2 Sb (top layer) → Sb₂(g) + a dimer vacancy; face: (001)-2×1; cover of the other sites: none; at the two atoms of one dimer (bare Sb and bare Sb))", "what_changes": "the crystal", "here": "Si"}, {"series": "desorption of a group V dimer, as the strain changes (reaction: 2 Sb (top layer) → Sb₂(g) + a dimer vacancy; crystal: Si; face: (001)-2×1; cover of the other sites: none; at the two atoms of one dimer (bare Sb and bare Sb))", "what_changes": "the strain", "here": "none"}], "method": {"slab": "The slab has 7 atomic layers, and was built at the bulk's r²SCAN+rVV10 lattice constants. Its lowest two layers are held, as is the underside's ending of H. The top's reconstruction and cover were chosen, and weren't tested against others. For this record DFT relaxed all but the 64 held atoms of the slab's 144 (Si₁₁₀Sb₂H₃₂), in a periodic cell of 15.37 by 15.37 Å at 90° (2.36 nm²) that is 22.5 Å high.", "dft": "Plane-wave PAW DFT in our DFT code, with a cutoff of 510 eV (around which the plane waves fade out), the single k-point (0.25, 0.25), Gaussian smearing of 0.02 eV and a dipole correction. Each gas is one molecule in a box, at the same cutoff. Structures were converged on r²SCAN+rVV10's own forces, to 0.03 eV/Å unless a doubt says otherwise, by our optimiser, in which a learned potential only chooses the next point. Each energy is then a single point with a search for lower electronic states, magnetic ones included. The values in HSE06-D3(BJ), rev-vdW-DF2 and RPBE are such single points on r²SCAN+rVV10's structures, and not those methods' own minima or saddles. RPBE has no dispersion term, so can put a state that dispersion binds, as it does a large adsorbed molecule, far too high.", "search": "Paths were searched with the potential PET-MAD (PET-MAD-S 1.6, learned from r²SCAN without spin), with D3(BJ) added. From 1 choice of reacting atoms it relaxed 240 poses with the bonds half made, tried to climb from 10 of them to saddles, and drove the bonds from 78 other starts, and found 4 paths, repeats included. One of the lowest paths was then tried in DFT. A lower path, or another reaction altogether, may exist.", "zero_point_terms": "They are harmonic, from the vibrations of 16 atoms at and around the reacting bonds, with all the others held. Each is for r²SCAN+rVV10's own states, and needn't suit a method whose value is between others."}, "known_errors": ["This sort of step hasn't been checked against measurements. Where 17 of our saddles' energies from the gas were set against experiments, mostly for small molecules on silicon and metals, r²SCAN+rVV10 was off by 0.38 eV on average (70% of their mean size), and too low in 16. On the same structures the error was 0.30 eV (55%) in rev-vdW-DF2, 0.28 eV (51%) in RPBE.", "In 94 random steps of this kind, a second search with two to four times the tries found a path more than 0.1 eV lower, or one with no barrier, in 6, where barriers averaged 1.0 eV. Six slower ones hadn't ended, and neither search can find a mechanism that wasn't among its routes.", "On our structures, mostly of non-metals, VASP's single points repeated 133 of r²SCAN+rVV10's barriers to 0.008 eV on average (1% of their mean size), and 159 reaction energies to 0.012 eV (1%). A finer k-mesh moved such values by under 0.01 eV on average (under 1%), and by 0.17 eV at most.", "Energies are electronic ones, extrapolated to no smearing, with no zero-point, thermal or entropy terms and no spin–orbit coupling. They hold for this slab and coverage, and the slab's size wasn't varied for this case."], "doubts": ["Some of these results are doubtful; see the notes after them."], "reacting_bonds": {"site_and_mechanism": "the two atoms leave together", "bonds_to_break": ["Sb11–Si23", "Sb11–Si27", "Sb12–Si28", "Sb12–Si24"]}, "outcome": "No saddle was found. The atoms were dragged into the product's bonding, and fell out of it when they were let go. So as far as it was followed, the step needs only the rise to the products apart. The rest of the way to the gas wasn't calculated.", "values": [{"quantity": "rise with no saddle", "definition": "The energy of the products apart less that of the surface before the step. r²SCAN+rVV10 found no saddle on the way. The other methods didn't test for one.", "eV": {"r²SCAN+rVV10": 5.68, "HSE06-D3(BJ)": 6.42, "rev-vdW-DF2": 5.21, "RPBE": 4.42}, "agreement": "The slab's 3 methods with dispersion span 1.21 eV, or 21% of r²SCAN+rVV10's value.", "zero_point_term_to_add_eV": {"r²SCAN+rVV10": -0.1}}, {"quantity": "reaction energy", "definition": "The energy of the products apart less that of the surface before the step. It's negative where the step releases energy. The surface after is the lowest of 3 relaxed forms.", "eV": {"r²SCAN+rVV10": 5.68, "HSE06-D3(BJ)": 6.42, "rev-vdW-DF2": 5.21, "RPBE": 4.42}, "agreement": "The slab's 3 methods with dispersion agree on the sign, and span 1.21 eV, or 21% of r²SCAN+rVV10's value. RPBE, without dispersion, has the same sign as r²SCAN+rVV10.", "zero_point_term_to_add_eV": {"r²SCAN+rVV10": -0.1}}], "notes": ["HSE06-D3(BJ)'s values are less sure, since the program warned of the surface before the step and the surface after the step (dispersion reference change).", "In rev-vdW-DF2 the atoms' moments differ much from r²SCAN+rVV10's in the surface after the step.", "RPBE's values are less sure, since the program warned of the surface after the step (unconfirmed state).", "In RPBE the atoms' moments differ much from r²SCAN+rVV10's in the surface after the step."], "states": {"about": "All of these are r²SCAN+rVV10's, unless a key names another method. An atom's number is its place in the cell, and a bonded neighbour is any atom within about 1.3 times the sum of the covalent radii, which at a saddle can be a mere contact. Energies count from the surface before the step, with any arriving gas far away. Bader's charges are left out where their basins were doubtful, and on a slab with covalent bonds between like atoms, where their signs can mislead. Löwdin's are on another scale, and are too positive by the electrons that their orbitals miss, as their mean shows. Atoms' moments are Hirshfeld's. A slab's gap and edges are those of the whole thin slab at its k-points, surface states and underside included, so they aren't the material's own. Those points omit Γ, so they can overstate even the slab's gap, and serve only to compare states. Where a molecule has no bound empty level, its LUMO is a state of its box. The dipole is the whole cell's, and is positive where its positive end is on top.", "in_order": [{"state": "the surface before the step", "is": "a minimum", "energy_eV": 0.0, "lengths_Å": {"Sb11–Si23": 2.6, "Sb11–Si27": 2.61, "Sb12–Si28": 2.61, "Sb12–Si24": 2.61}, "bonded_neighbours_Å": {"Sb11": "Si23 2.60, Si27 2.61, Sb12 2.92", "Sb12": "Si28 2.61, Si24 2.61, Sb11 2.92", "Si23": "Si39 2.33, Si7 2.38, Si38 2.38, Sb11 2.60", "Si24": "Si8 2.33, Si39 2.36, Si40 2.38, Sb12 2.61", "Si27": "Si43 2.33, Si15 2.38, Si42 2.38, Sb11 2.61", "Si28": "Si16 2.33, Si43 2.36, Si44 2.38, Sb12 2.61"}, "loewdin_charges_e": {"Sb11": 0.11, "Sb12": 0.13, "Si23": 0.04, "Si24": 0.0, "Si27": 0.04, "Si28": 0.0, "mean of all atoms": 0.04}, "gap_eV": {"r²SCAN+rVV10": 0.64, "HSE06-D3(BJ)": 1.02}, "band_edges_from_the_vacuum_eV": {"r²SCAN+rVV10": {"highest_filled": -5.34, "lowest_empty": -4.69}, "HSE06-D3(BJ)": {"highest_filled": -5.5, "lowest_empty": -4.48}}, "dipole_e_Å": -0.28}, {"state": "the path's start", "is": "a minimum", "energy_eV": 0.0, "lengths_Å": {"Sb11–Si23": 2.6, "Sb11–Si27": 2.6, "Sb12–Si28": 2.61, "Sb12–Si24": 2.61}}, {"state": "the path's end", "is": "no minimum, but the point to which the atoms were dragged", "energy_eV": 5.46, "lengths_Å": {"Sb11–Si23": 4.51, "Sb11–Si27": 4.73, "Sb12–Si28": 3.85, "Sb12–Si24": 4.01}}, {"state": "the surface after the step", "is": "a minimum", "bonded_neighbours_Å": {"Si23": "Si39 2.38, Si38 2.38, Si7 2.39, Si27 2.75", "Si24": "Si39 2.38, Si40 2.38, Si8 2.43, Si28 2.74", "Si27": "Si43 2.38, Si42 2.38, Si15 2.40, Si23 2.75", "Si28": "Si43 2.37, Si44 2.38, Si16 2.44, Si24 2.74"}, "loewdin_charges_e": {"Si23": 0.03, "Si24": 0.04, "Si27": 0.03, "Si28": 0.05, "mean of all atoms": 0.04}, "moments_muB": {"cell": 0.0, "Si3": -0.36, "Si4": 0.34, "Si16": -0.28, "Si8": 0.27}, "gap_eV": {"r²SCAN+rVV10": 0.42, "HSE06-D3(BJ)": 0.72}, "band_edges_from_the_vacuum_eV": {"r²SCAN+rVV10": {"highest_filled": -5.0, "lowest_empty": -4.58}, "HSE06-D3(BJ)": {"highest_filled": -5.09, "lowest_empty": -4.38}}, "dipole_e_Å": -0.13, "other_bonds_since_the_reactants": "Si23–Si27 and Si24–Si28 formed"}, {"state": "the leaving gas", "is": "a molecule of Sb₂", "bonded_neighbours_Å": {"Sb11": "Sb12 2.48", "Sb12": "Sb11 2.48"}, "loewdin_charges_e": {"Sb11": 0.05, "Sb12": 0.05, "mean of all atoms": 0.05}, "homo_lumo_gap_eV": {"r²SCAN+rVV10": 2.58, "HSE06-D3(BJ)": 2.99}}]}, "structures": {"about": "Positions in Å of the reacting groups and the atoms that hold them, with the vacuum along +z. The slab is periodic in its plane, so two bonded atoms may be printed a cell apart. The minima and saddles are r²SCAN+rVV10's.", "the path's start": "Si7 8.29 3.84 15.20; Si8 10.50 3.79 14.52; Sb11 8.08 7.69 15.43; Sb12 11.00 7.69 15.48; Si15 8.28 11.54 15.21; Si16 10.50 11.59 14.52; Si23 7.81 5.69 13.79; Si24 11.41 5.78 13.74; Si27 7.81 9.69 13.79; Si28 11.41 9.59 13.74; Si38 5.77 5.76 12.55; Si39 9.58 5.80 12.27; Si40 13.46 5.76 12.53; Si42 5.77 9.62 12.55; Si43 9.57 9.57 12.27; Si44 13.46 9.62 12.53", "the surface after the step": "Si7 8.52 4.23 14.60; Si8 10.78 4.25 14.76; Si15 8.55 11.13 14.60; Si16 10.80 11.12 14.83; Si23 7.76 6.31 13.70; Si24 11.46 6.32 13.70; Si27 7.75 9.06 13.70; Si28 11.46 9.06 13.70; Si38 5.75 5.82 12.51; Si39 9.61 5.92 12.26; Si40 13.46 5.84 12.51; Si42 5.75 9.55 12.51; Si43 9.61 9.46 12.27; Si44 13.46 9.54 12.51"}, "notes_on_the_results": {"doubts": ["The products apart have unpaired spins, which the path's end lacks, and the stretch on which those unpair wasn't calculated.", "The program warned of the electronic state or energy of the surface after the step (unconfirmed state)."]}, "run_times": ["relaxations with the learned potential PET-MAD and D3(BJ) (144 atoms): 79 s on 8 vCPUs (AMD EPYC).", "r²SCAN+rVV10 relaxation in our DFT code, with the learned potential PET-MAD choosing the steps, 10 runs (142 to 144 atoms): 42 to 256 s each on 16 vCPUs (AMD EPYC, Intel Xeon).", "r²SCAN+rVV10 single point in our DFT code, with a search for lower electronic states, 13 runs (142 to 144 atoms): 123 to 1,002 s each on 16 vCPUs (AMD EPYC).", "search for the step's paths with the learned potential PET-MAD and D3(BJ), 2 runs (144 atoms): 5,272 to 14,049 s each on 16 vCPUs (AMD EPYC).", "search for the lowest product with the learned potential PET-MAD and D3(BJ) (144 atoms): 210 s on 16 vCPUs (AMD EPYC).", "r²SCAN+rVV10 relaxation of a molecule in our DFT code, with the learned potential PET-MAD choosing the steps, 2 runs (2 atoms): 14 to 22 s each on 8 vCPUs (AMD EPYC).", "r²SCAN+rVV10 single point of a molecule in our DFT code, with a search for lower electronic states, 2 runs (2 atoms): 37 to 39 s each on 8 vCPUs (AMD EPYC).", "rev-vdW-DF2 single point of a molecule in our DFT code, with a search for lower electronic states, 2 runs (2 atoms): 22 s each on 8 vCPUs (AMD EPYC).", "RPBE single point of a molecule in our DFT code, with a search for lower electronic states, 2 runs (2 atoms): 12 to 14 s each on 8 vCPUs (AMD EPYC).", "HSE06-D3(BJ) single point of a molecule in our DFT code, with a search for lower electronic states, 2 runs (2 atoms): 25 to 29 s each on 8 vCPUs (AMD EPYC).", "rev-vdW-DF2 single point in our DFT code, with a search for lower electronic states, 2 runs (142 to 144 atoms): 65 to 185 s each on 16 vCPUs (AMD EPYC).", "RPBE single point in our DFT code, with a search for lower electronic states, 2 runs (142 to 144 atoms): 70 to 452 s each on 16 vCPUs (AMD EPYC).", "HSE06-D3(BJ) single point in our DFT code, with a search for lower electronic states, 2 runs (142 to 144 atoms): 19 to 28 s each on one H200.", "r²SCAN+rVV10 force constants by finite differences in our DFT code, 2 runs (142 to 144 atoms): 1,214 to 5,064 s each on 16 vCPUs (AMD EPYC).", "r²SCAN+rVV10 force constants by finite differences in our DFT code, 2 runs (2 atoms): 33 to 35 s each on 8 vCPUs (AMD EPYC).", "r²SCAN+rVV10 search for saddles and their ends in our DFT code, with the learned potential PET-MAD choosing the steps (144 atoms): 2,754 s on 16 vCPUs (AMD EPYC)."]}